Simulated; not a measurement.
{"formula": "AgInTe2", "space_group": "I-42d", "property": "point defect", "of": {"defect": "interstitial In"}, "method": {"name": "HSE06 supercell at one k-point, with the atoms held where r²SCAN+rVV10 left them after a search in PBEsol, and corrected for its size", "program": "VASP 6.6.1, with our DFT code for the band gap and the permittivities, and pydefect 0.10.1 for the correction", "known_error": "This sort of defect wasn't checked systematically, but donors' levels deeper than 0.1 eV were 0.3 eV from measured ones on average, and anion vacancies' 0.5 eV."}, "notes": ["Charges from +3 to −1 were calculated, in a supercell of 48 atoms whose images lie 12.1 Å apart. There, at one mean-value k-point, away from Γ, VASP relaxed ten defect structures with PBEsol, and then, with r²SCAN+rVV10, the best at each charge that the defect held. A relaxation stops, often at its first step in the second functional, once it is predicted to gain under 4 meV more in the first or 8 meV in the second, and that gain is counted. One that runs out of steps may have up to 50 meV left. The size correction (after Kumagai and Oba) uses a static permittivity of 11.9 to 12.6 by axis.", "Only its likeliest places were calculated, so a lower one may have been missed. Only the nearest neighbours are listed, so longer bonds may be left out.", "A shallow level's depth isn't the hybrid's own, since the model takes its mass and permittivity from the study in r²SCAN.", "The remaining notes are on the crystal's structure and ground state.", "r²SCAN+rVV10 puts Cu's and Ag's filled d levels too high, so such a compound's gap is typically 0.6 to 1.1 eV too narrow, and can close.", "With spin–orbit coupling a gap in r²SCAN+rVV10 is usually too narrow, so it needn't be nearer the real one than the gap without."], "structure": {"cell": {"a": 6.476, "c": 12.758}, "sites": [["Ag", "4a", 0, 0, 0], ["In", "4b", 0, 0, 0.5], ["Te", "8d", 0.2457, 0.25, 0.125]], "relaxed_in": "r²SCAN+rVV10", "starting_structure": "a measured one from the Crystallography Open Database"}, "values": {"host_band_gap_eV": 0.99, "stable_charges": [1, 0], "transition_levels": [{"charges": "+1/0", "above_valence_band_eV": 0.99, "below_conduction_band_eV": 0.0, "kind": "shallow donor"}]}, "ground_state": {"method": "r²SCAN+rVV10", "program": "our DFT code", "energy_above_hull_meV_per_atom": 0, "magnetic_order": "none"}, "notes_on_the_results": {"notes": ["VASP then ran HSE06 on five of the defect's structures and on the perfect cell, with the atoms held. Those are the states that were stable in r²SCAN or might become so, and the hybrid hasn't tested any other charge. The valence-band top is the perfect cell's highest level, moved by r²SCAN's step from its k-point to the true top, and the gap of 1.0 eV is HSE06's by our DFT code. These values leave out spin–orbit coupling, which narrows the ground state's gap by 0.19 eV.", "As the Fermi level rises through the gap, the defect's charge goes from +1 to 0. (+1/0) is shallow: no deeper state of its electron was found, and a hydrogen-like model with a calculated band mass of 0.091 free-electron masses binds it by under 0.01 eV. No negative state was found to be stable in the gap (though the crossing (+1/−1) lies only 0.22 eV inside the conduction band).", "Counting from the valence-band top, the study from r²SCAN+rVV10's energies, in the same gap, has (+2/+1) at 0.01 eV; (+1/0) shallow, under 0.01 eV from the conduction-band bottom by a hydrogen-like model.", "At a charge of +1, it has 2 Ag at 2.81 Å, 2 In at 3.07 Å and 5 Te at 3.16 to 3.32 Å."]}, "run_times": {"this_property": ["Our DFT code, r²SCAN single point, 2 runs (8 atoms): 7 s (32 k-points) and 9 s (147 k-points) on 4 vCPUs (Intel Xeon 6975P-C).", "Our DFT code, r²SCAN single point with band energies, 3 runs (8 atoms): from 8 s (5×5×5 k-mesh, bands at 3 k-points) to 17 s (5×5×5 k-mesh, bands at 61 k-points) on 4 vCPUs, summing to 37 s.", "Our DFT code, HSE06 single point, 2 runs (8 atoms, 75 k-points): 43 to 45 s each on 16 vCPUs (AMD EPYC).", "Our DFT code, r²SCAN DFPT Γ-point phonons, permittivity and Born charges with their ground state (8 atoms, 147 k-points, 147-point k-mesh for the density and further k-points of its own for the field's response): 68 s on 16 vCPUs (AMD EPYC).", "pydefect, finite-size charge corrections, 16 runs: 1 to 3 s each on 4 vCPUs, summing to 39 s.", "Its runs, timed or not, include those on the perfect crystal, and the semilocal search for the defect's structures."]}}